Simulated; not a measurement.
{"formula": "RbK2OBr", "space_group": "P4/mmm", "property": "relaxed structure and formation energy", "method": {"name": "r²SCAN+rVV10", "program": "dft"}, "notes": ["A learned potential took the relaxation's first steps, and DFT finished it. No distortion of lower symmetry was looked for, except any that an order of spins or orbitals brings, so the crystal may be unstable against one.", "The hull is built from a list of measured and predicted phases of these elements, in the same method. Most of those were relaxed by a learned potential and then loosely by DFT, which in a few left the potential's cell as it was.", "The formation energy is relative to bcc Rb, bcc K, O₂ molecules and solid Br₂.", "Our list of phases has no other structure of this formula, so none was compared."], "caution": "Some of these results are doubtful; see the notes after them.", "structure": {"cell": {"a": 5.155, "c": 5.444}, "sites": [["Rb", "1a", 0, 0, 0], ["K", "2e", 0, 0.5, 0.5], ["O", "1b", 0, 0, 0.5], ["Br", "1c", 0.5, 0.5, 0]], "relaxed_in": "r²SCAN+rVV10", "before_relaxation": {"source": "a calculated one from the Alexandria database", "space_group": "P4/mmm", "cell": {"a": 5.288, "c": 5.577}, "sites": [["Rb", "1a", 0, 0, 0], ["K", "2e", 0, 0.5, 0.5], ["O", "1b", 0, 0, 0.5], ["Br", "1c", 0.5, 0.5, 0]]}}, "values": {"formation_energy_eV_per_atom": -1.497, "energy_above_hull_meV_per_atom": 31, "cohesive_energy_eV_per_atom": 2.9, "band_gap_eV": 1.01, "gap_is_direct": true, "least_direct_gap_eV": 1.01, "density_g_per_cm3": 2.98, "volume_Å3_per_atom": 28.93, "magnetic_order": "none", "dimensions_of_bonding": 3, "is_polar": false, "nearest_neighbours_Å": {"K–O": 2.58, "Rb–O": 2.72, "Rb–Br": 3.64}, "neighbours": {"Rb": "2 O at 2.72 Å (180° apart) and 4 Br at 3.64 Å [RbO₂Br₄ octahedron]", "K": "2 O at 2.58 Å (180° apart), 4 K at 3.64 Å, 4 Rb at 3.75 Å and 4 Br at 3.75 Å [KO₂Br₄ octahedron, uneven bonds, angles 87 to 93°]", "O": "4 K at 2.58 Å and 2 Rb at 2.72 Å", "Br": "4 Rb at 3.64 Å and 8 K at 3.75 Å"}, "lowest_mixture_of_other_formulas": [{"formula": "Rb2K2OBr2", "space_group": "I4/mmm", "share_of_atoms": 0.7, "formation_energy_eV_per_atom": -1.663, "structure_is_from": "Alexandria"}, {"formula": "K2O", "space_group": "Fm-3m", "share_of_atoms": 0.3, "formation_energy_eV_per_atom": -1.214, "structure_is_from": "the Materials Project"}], "energy_above_that_mixture_meV_per_atom": 31}, "notes_on_the_results": {"notes": ["No moments survive from a start with parallel spins.", "The band gap is direct, at Γ.", "At its size, the gap in r²SCAN+rVV10 is typically 20 to 40% too narrow, by our tests, and can be under half the real one."], "on_the_method": {"known_error": "On compounds with a large volume per atom in our tests, it missed measured formation enthalpies by 0.06 eV per atom and volumes by 1.7% on average. Its competing phases and elements may have used any of our builds. Put on one zero, their energies agreed within 0.13 meV per atom in nine of ten, but about one magnetic run in fifty ended in another state."}}, "run_times": {"relaxation_and_ground_state": ["The learned potential PET-MAD, first guess at the structure, which DFT may not use (5 atoms): 9 s on 4 vCPUs (AMD EPYC).", "r²SCAN+rVV10 single point, 2 runs (5 atoms): 8 s (54 k-points, spin-polarised) and 8 s (250 k-points) on 4 vCPUs (Intel Xeon).", "r²SCAN+rVV10 relaxation (5 atoms, 128 k-points, 5 steps): 12 s on 4 vCPUs (Intel Xeon).", "r²SCAN+rVV10 single point with band energies, 2 runs (5 atoms, 5×5×5 k-mesh): 6 s (bands at 3 k-points) and 10 s (bands at 61 k-points) on 4 vCPUs (Intel Xeon).", "Together these used 3.5 vCPU-minutes."]}}